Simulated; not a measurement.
{"formula": "NaNpO(PO4)", "space_group": "C2/c", "property": "magnetic ground state among collinear orders", "method": {"name": "r²SCAN+U (U = 1 eV on Np)", "program": "dft", "known_error": "Our tests don't give its error for the magnetic order of a compound of Np or Pu, and it can choose the wrong order, or give one to a crystal that really has none."}, "notes": ["The moments are spins alone, and a site's is that within a sphere whose radius is about 0.4 of its atom's shortest bond.", "A label such as O1 counts that element's sites, in the structure's order.", "The values with spin–orbit coupling rest on a further run, with no atom moved and the spins started along c. All the others leave it out. A small change in an actinide's spin doesn't show that the coupling matters little.", "The moments on neptunium are the spins alone, without the orbital moment, which opposes the spin and is usually as large or larger. The real moments on neptunium, and their order, may be quite different, or they may vanish."], "caution": "Some of these results are doubtful; see the notes after them.", "structure": {"cell": {"a": 7.208, "b": 9.028, "c": 7.79, "beta": 113.87}, "sites": [["Na", "4e", 0, 0.3384, 0.25], ["Np", "4a", 0, 0, 0], ["P", "4e", 0, 0.6707, 0.25], ["O", "4e", 0, 0.0895, 0.25], ["O", "8f", 0.0938, 0.2303, 0.6438], ["O", "8f", 0.1621, 0.432, 0.8901]], "relaxed_in": "r²SCAN+U (U = 1 eV on Np)", "starting_structure": "a calculated one from the Alexandria database"}, "values": {"magnetic_order": "ferromagnetic", "kind_of_order_is_decided_in_this_method": false, "net_moment_μB_per_formula_unit": 3.0, "magnetisation_T": 0.3, "site_moments_μB": {"Np": 2.52, "O1": -0.05}, "with_spin_orbit": {"sizes_of_spin_moments_μB": {"Np": 2.4}, "net_spin_moment_μB_per_formula_unit": 2.88}, "without_it_on_the_same_k_points": {"sizes_of_spin_moments_μB": {"Np": 2.52}, "net_spin_moment_μB_per_formula_unit": 3.0}, "list_of_orders": [{"order": "parallel spins", "energy_meV_per_magnetic_atom": 0}, {"order": "spins opposed in none of the Np–Np pairs at 3.89 Å and half at 5.78 Å", "energy_meV_per_magnetic_atom": 0.3}, {"order": "spins opposed in none of the Np–Np pairs at 3.89 Å and all at 5.78 Å", "energy_meV_per_magnetic_atom": 0.3}, {"order": "spins opposed in half of the Np–Np pairs at 3.89 Å and 1/4 at 5.78 Å", "energy_meV_per_magnetic_atom": 4.4}, {"order": "spins opposed in all of the Np–Np pairs at 3.89 Å and half at 5.78 Å", "energy_meV_per_magnetic_atom": 8.3}]}, "ground_state": {"method": "r²SCAN+U", "program": "dft", "energy_above_hull_meV_per_atom": 22}, "notes_on_the_results": {"notes": ["By their coarse meshes of k-points, the list's energies can be several meV off.", "The magnetic order is undecided, since the lowest states are too close to rank with confidence. One of them has opposed spins and no net moment, and the values are for another.", "This is the lowest state found from 11 collinear starts. The list's distances and energies, per Np, are from rougher runs with fewer k-points, on the structure relaxed from parallel spins. With the full k-points, and relaxed only where that promised a gain, the best other state lies 0.3 meV per Np higher. The gap depends on the order: in r²SCAN+U and on the same k-points, another state, with opposed spins and no net moment, has a gap that is 0.06 eV wider. The list leaves out further states, from +4.4 up.", "The electrons with a U may settle in several states, and this is the lowest that a search found in this cell."]}}